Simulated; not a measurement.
{"formula": "AmCm(PO4)2", "space_group": "I-4m2", "property": "band gap", "method": {"name": "HSE06, without phonons or spin–orbit coupling", "program": "our DFT code", "known_error": "We have no test on such magnets, and in our tests on four magnetic dioxides of actinides HSE06 missed the measured gap by 0.3 eV on average."}, "notes": ["With americium this gap may depend on the code: in our one test, of its diiodide, VASP's was 0.4 eV narrower than our DFT code's.", "HSE06's band edges were sought on its k-mesh, at points where the ground state's bands lie at or near their edges, and where its own levels pointed to a narrower gap. So a place that symmetry doesn't fix is usually taken from those bands, and is only rough.", "HSE06 with spin–orbit coupling isn't set up here for magnets.", "Spin–orbit coupling, which is left out, splits a partly filled f shell, and may change this gap markedly.", "Coordinates of k are in the reciprocal axes of the conventional cell.", "The remaining notes are on the crystal's structure and ground state.", "Nearly all the compounds of Am and Cm from which the hull is built are copies of like elements' compounds, so a missing competing phase is likelier than usual.", "A partly filled 5f shell has several states in r²SCAN, and a calculation can end in one that is up to 0.1 eV per atom above the lowest, with another gap and another ranking of the magnetic orders. In our tests against measurement, r²SCAN bound trivalent americium too weakly, by about 0.8 eV for each Am atom, and tetravalent by 0.4. So it can make americium divalent where it really isn't.", "The ground state's moments on americium are the spins alone, without the orbital moments that spin–orbit coupling brings. In trivalent americium, the usual kind, the orbital moment cancels the spin, so americium may really have no moment.", "r²SCAN puts the filled 5f levels of americium too high and the empty ones too low, so the real gap may be much wider than r²SCAN's, as it was by 1.5 to 2 eV in our tests of three dioxides.", "The ground state's two gaps alone don't show whether spin–orbit coupling has inverted the bands.", "r²SCAN can choose the wrong magnetic order, or give one to a crystal that really has none."], "caution": "Some of these results are doubtful; see the notes after them.", "structure": {"cell": {"a": 7.094, "c": 6.212}, "sites": [["Am", "2a", 0, 0, 0], ["Cm", "2c", 0, 0.5, 0.25], ["P", "2b", 0, 0, 0.5], ["P", "2d", 0, 0.5, 0.75], ["O", "8i", 0.1713, 0, 0.6532], ["O", "8i", 0.3289, 0, 0.0966]], "relaxed_in": "r²SCAN", "starting_structure": "a guess, made by putting other elements into another crystal's structure, with its cell estimated from like compounds, by learned potentials and a fit to DFT's volumes"}, "values": {"band_gap_eV": 3.44, "gap_type": "direct", "valence_top_at": "near k = (0.33, 0.33, 0)", "conduction_bottom_at": "near k = (0.33, 0.33, 0)", "least_direct_gap_eV": 3.44, "band_gap_with_spin_orbit_eV": null}, "ground_state": {"method": "r²SCAN", "program": "our DFT code", "energy_above_hull_meV_per_atom": 20, "band_gap_eV": 0.64, "band_gap_with_spin_orbit_eV": 0.42, "magnetic_order": "ferrimagnetic"}, "notes_on_the_results": {"notes": ["Both edges belong to the minority spin.", "The conduction bands are as low at a point near k = (0.67, 0.33, 0.2), to within 0.01 eV.", "HSE06's state is the lower of two that were found with the d or f orbitals filled differently, by 7 meV per atom.", "The remaining notes are on the crystal's structure and ground state.", "A distortion to a lower symmetry shifts atoms by up to 0.03 Å, which is averaged out in the structure that is given."]}, "run_times": {"this_property": ["Our DFT code, HSE06 single point with band energies, 2 runs (12 atoms, 45 k-points, bands at 6 k-points, spin-polarised): 3.2 to 17 min each on 16 vCPUs (Intel Xeon).", "Our DFT code, PBEsol+U single point, 2 runs (12 atoms, 16 k-points, spin-polarised): 18 to 22 s each on 4 vCPUs (Intel Xeon).", "Our DFT code, PBEsol+U search for the lowest filling of the orbitals (12 atoms, 16 k-points, spin-polarised, light settings): 3.2 min on 4 vCPUs (Intel Xeon).", "Together these used 5.6 vCPU-hours."]}}